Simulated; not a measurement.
{"formula": "Ti2Cr2AlC3", "space_group": "P6_3/mmc", "property": "magnetic moments under pressure", "method": {"name": "r²SCAN, from cells of slightly less and more volume with the shape and atoms relaxed, at 0 K", "program": "dft", "known_error": "In our tests of r²SCAN on three strongly magnetic metals, the net moment's fall with pressure was within 12% of the measured one in two of them, but three times too small in YFe₂, and in 29 crystals whose d ln m/d ln V was 1 or more, another meta-GGA found no magnetic order in half, and typically differed by a factor of two in the rest."}, "notes": ["The remaining notes are on the crystal's structure and ground state.", "r²SCAN can give a metal moments that are too large, or that the real one lacks, and can choose the wrong order."], "caution": "The crystal's structure or ground state is in some doubt; see the notes after the results.", "values": {"log_moment_slope_with_log_volume": 1.81, "hydrostatic_bulk_modulus_GPa": 182}, "structure": {"cell": {"a": 2.987, "c": 22.782}, "sites": [["Ti", "4f", "1/3", "2/3", 0.0544], ["Cr", "4e", 0, 0, 0.1567], ["Al", "2c", "1/3", "2/3", 0.25], ["C", "2a", 0, 0, 0], ["C", "4f", "1/3", "2/3", 0.6135]], "relaxed_in": "r²SCAN", "starting_structure": "a calculated one, made by putting other elements into a structure from the Materials Project or the Crystallography Open Database and relaxing it with the learned potential PET-OMat"}, "ground_state": {"method": "r²SCAN", "program": "dft", "energy_above_hull_meV_per_atom": 0, "magnetic_order": "antiferromagnetic"}, "notes_on_the_results": {"notes": ["With 2% less and more volume (steps of 0.02 in ln V), and the shape and atoms relaxed, in the same magnetic order, the pressure changes by +3.80 and −3.47 GPa, which is a bulk modulus of 182 GPa. Each 1% of volume changes a by 0.32% and c by 0.37%.", "The integral of the spin density's size, which is 0.59 μB per atom, changes by −3.66% when squeezed and by +3.58% when stretched, so d ln m/d ln V is 1.81.", "The remaining notes are on the crystal's structure and ground state.", "A non-collinear magnetic order, of which none was calculated, is likely to be lower.", "In its magnetic order, a distortion shifts atoms by up to 0.04 Å, which is averaged out in the structure that is given."]}, "run_times": {"this_property": ["r²SCAN relaxation in a fixed cell, 6 runs (64 atoms, 144 k-points, spin-polarised): from 3.8 min (2 steps) to 7.8 min (5 steps) on 16 vCPUs (AMD EPYC), summing to 35 min."]}}